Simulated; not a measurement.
{"material": "amorphous SiO₂/largely crystalline HfO₂ with an oxide layer of 50% Cs and 50% Hg", "family": "dipole layers between amorphous silica and largely crystalline hafnia", "design": {"dopant": "Hg", "codopant": "Cs", "share": 50}, "added_cations_1e14_per_cm2": {"Cs": 3.63, "Hg": 3.63}, "method": "Learned potentials made this structure. NEP89 quenched the two films, and PET-MAD relaxed them, and then, with every mass set to 25 u, melted the middle of the stack at 5000 K, held it at 3200 K for 4.5 ps, cooled it to 1400 K in 9 ps and then to 100 K, and relaxed it. r²SCAN at 500 eV (PAW, Γ point, dipole correction) then relaxed it for up to 12 steps, towards 0.12 eV/Å. Atoms tagged 0 stayed where the potentials put them, and those tagged 2 moved as one body. The undoped stacks' and crystalline oxides' values were calculated beforehand in the DFT code, with the same PAW files. A threshold shift is the vacuum step of a blank, which is the same stack with a layer of HfO₂, less this stack's.", "check_against_measurements": "This method missed its check: for six elements, differences between mean shifts were 0.32 V off, where 0.25 was allowed and predicting no change gives 0.44. That supports a large change's direction, and not its size. The other quantities are unchecked. No measured shift was compared for Cs. No measured shift was compared for Hg.", "limits": "There is no silicon channel, gate metal or fixed charge, and the layer was put at the interface by hand. The potentials have no explicit long-range electrostatics. PET-MAD's energies favour large dipoles more than r²SCAN's do, so it probably exaggerates differences between layers. The slab's free faces can set its gap. The melt's height is fixed by an assumed volume for each oxide, which the added thickness mostly repeats.", "note": "This is one small glass. Its step scatters from glass to glass by 0.6 to 1.2 V, depending on the layer, so only the mean of many is a prediction. A state's shares are as the DFT code divides it among the atoms, and another division would give other shares.", "zero_of_the_shifts": "The blank only adds HfO₂ to HfO₂, which should shift nothing, yet its vacuum step lies 0.26 ± 0.05 V from that of the stack with no layer, for an unknown cause. So the zero of these shifts is unsure by about that much, and those from the blank were mostly more negative than the measured ones.", "threshold_shift_of_all_cells_V": {"mean": -1.656, "standard_error": 0.107, "cells": 99, "mean_from_the_stack_with_no_layer": -1.392}, "r2SCAN": {"vacuum_step_hafnia_less_silica_eV": 1.49, "slab_gap_eV": 1.352, "highest_filled_state_shares": {"Si": 0.0, "O": 0.96, "Hf": 0.01, "Cs": 0.03, "Hg": 0.0}, "lowest_empty_state_shares": {"Si": 0.05, "O": 0.4, "Hf": 0.02, "Cs": 0.02, "Hg": 0.51}, "threshold_shift_V": -2.737, "largest_force_left_eV_per_angstrom": 0.1, "dopants": {"Cs": {"effective_coordination_number": 6.04, "oxygen_bond_angstrom": 3.041, "share_of_its_oxygens_on_Si": 0.4, "share_of_its_oxygens_on_Hf": 0.5}, "Hg": {"effective_coordination_number": 3.42, "oxygen_bond_angstrom": 2.434, "share_of_its_oxygens_on_Si": 0.67, "share_of_its_oxygens_on_Hf": 0.2}}, "Si_O_Si_bridges": 47, "oxygens_on_one_Si": 2, "O_O_bonds": 2}, "structure_from_the_learned_potentials": {"cell_angstrom": [10.5, 10.5, 30.0], "elements": "Si O O O O O O Si O Si O O Si O Si Si O O O O O O O Si O Si Si Si O Si O O Si O Si O O O Si Si O O O O O O Si Si O O O O O O Si Si O O O O O Si Si O O O O Si O Si O Si Hf O O Hf O O Hf Hf Hf O O Hf O O Hf O O O O O O Hf Hf O O Hf O O O O O O O O Hf O O Hf O O Hf Hf O O Hf O O O O O O Hf O Hf O O O Hf O O O Hf Hf Hf Hf O O O O O Hf Hf Cs Cs Cs O O Hg O Hg Hg O Hg Cs O O", "tags": "11101010101011101001100101010110001111101001011000011100110100110100000121111222111222112121221211121112111222122122121122212111121221212121222211111111111111", "positions_angstrom": [[6.814, 4.087, 13.331], [2.427, 10.152, 11.555], [1.165, 5.88, 13.937], [4.388, 4.452, 6.282], [2.196, 7.495, 11.985], [7.135, 4.186, 6.215], [1.981, 2.238, 12.033], [8.097, 5.47, 6.591], [6.577, 2.643, 12.582], [2.338, 1.19, 6.027], [6.324, 1.42, 10.08], [5.652, 2.505, 7.66], [5.698, 7.477, 9.81], [7.1, 6.669, 9.974], [9.047, 4.787, 11.668], [0.326, 8.301, 8.652], [8.082, 8.432, 11.974], [5.387, 7.601, 8.26], [7.51, 8.94, 7.194], [6.584, 0.028, 12.417], [3.724, 6.061, 13.272], [2.685, 3.723, 7.995], [7.8, 0.941, 7.784], [1.243, 3.474, 11.238], [9.202, 10.196, 5.638], [6.015, 1.394, 11.694], [0.176, 9.542, 5.97], [2.165, 6.04, 12.709], [9.549, 5.746, 5.89], [2.994, 1.15, 11.339], [9.583, 6.305, 11.469], [5.148, 8.707, 5.998], [6.307, 1.23, 8.432], [0.181, 9.492, 7.584], [1.599, 8.792, 11.26], [5.981, 5.224, 12.53], [9.49, 8.179, 9.593], [4.645, 6.7, 10.787], [7.363, 5.221, 9.298], [5.132, 10.328, 6.255], [8.357, 4.582, 13.124], [1.743, 5.409, 6.055], [5.978, 4.854, 8.496], [2.065, 4.838, 11.579], [0.517, 6.892, 7.862], [3.256, 1.59, 9.795], [5.001, 6.483, 12.368], [0.481, 6.482, 6.288], [0.49, 7.967, 5.502], [2.345, 2.781, 5.569], [3.814, 0.568, 5.709], [5.937, 8.937, 10.482], [1.576, 8.582, 9.651], [10.245, 3.716, 11.751], [2.765, 4.144, 6.424], [6.256, 7.944, 6.93], [7.986, 4.334, 10.509], [5.687, 7.908, 12.888], [8.501, 5.274, 8.166], [4.428, 1.338, 12.048], [6.557, 0.323, 5.592], [7.849, 10.387, 6.523], [6.574, 8.973, 11.975], [0.072, 8.831, 11.829], [1.267, 0.123, 5.397], [1.094, 2.938, 9.715], [5.297, 0.058, 7.88], [2.272, 2.344, 8.74], [1.971, 1.234, 7.61], [5.749, 4.013, 7.106], [7.004, 6.656, 6.311], [9.384, 7.907, 11.19], [10.028, 2.184, 24.168], [7.139, 9.262, 18.879], [7.173, 3.912, 20.973], [0.498, 5.685, 20.44], [7.187, 2.224, 18.935], [3.63, 3.932, 24.594], [2.187, 7.431, 23.072], [4.778, 5.681, 24.16], [3.216, 3.943, 19.365], [4.379, 9.075, 18.868], [4.659, 7.427, 20.792], [10.026, 5.683, 24.176], [6.028, 5.682, 22.575], [6.07, 0.43, 24.542], [0.562, 2.184, 20.438], [1.95, 3.933, 20.936], [8.878, 7.434, 24.603], [4.411, 2.255, 18.854], [8.881, 0.44, 24.602], [1.903, 9.103, 18.937], [8.879, 3.932, 24.598], [4.776, 9.178, 24.166], [0.5, 9.149, 20.402], [0.777, 9.176, 22.591], [7.183, 0.442, 20.885], [8.466, 3.928, 19.423], [7.111, 5.521, 18.947], [0.821, 3.934, 24.54], [7.183, 7.418, 20.802], [4.362, 5.71, 18.891], [9.918, 3.939, 20.839], [3.305, 9.18, 22.778], [9.9, 7.398, 20.62], [1.913, 5.692, 18.97], [3.202, 7.418, 19.421], [8.557, 2.184, 22.778], [0.821, 0.433, 24.541], [7.443, 7.433, 23.069], [8.825, 0.602, 17.046], [3.629, 7.431, 24.593], [10.028, 9.182, 24.178], [5.79, 5.684, 20.445], [8.556, 9.185, 22.791], [3.302, 5.681, 22.777], [8.507, 0.406, 19.08], [0.784, 2.182, 22.585], [4.667, 3.936, 20.747], [9.627, 9.087, 18.832], [0.776, 5.686, 22.589], [3.308, 2.18, 22.784], [6.07, 3.938, 24.541], [5.813, 2.152, 20.425], [3.63, 0.429, 24.597], [5.827, 9.198, 20.404], [1.944, 0.436, 20.864], [1.935, 2.25, 18.948], [2.539, 10.418, 14.894], [7.444, 0.434, 23.074], [1.914, 7.428, 20.961], [8.555, 5.684, 22.788], [6.069, 7.428, 24.537], [8.406, 7.387, 19.072], [7.441, 3.934, 23.069], [3.182, 0.439, 19.168], [4.776, 2.181, 24.173], [9.937, 0.429, 20.558], [6.03, 2.188, 22.59], [3.325, 0.509, 16.996], [0.82, 7.433, 24.55], [6.031, 9.177, 22.584], [2.192, 3.931, 23.068], [2.193, 0.43, 23.07], [3.994, 8.172, 15.881], [3.168, 2.693, 14.882], [10.384, 8.814, 15.976], [2.138, 0.227, 16.199], [8.111, 7.196, 16.968], [9.738, 2.293, 16.367], [6.529, 4.056, 14.923], [9.665, 0.987, 13.394], [0.098, 4.404, 15.117], [9.606, 5.584, 18.886], [7.367, 5.616, 16.081], [6.159, 1.027, 16.332], [9.69, 2.344, 18.897], [4.661, 0.425, 20.588]]}, "structure_after_r2SCAN": {"cell_angstrom": [10.5, 10.5, 30.0], "elements": "Si O O O O O O Si O Si O O Si O Si Si O O O O O O O Si O Si Si Si O Si O O Si O Si O O O Si Si O O O O O O Si Si O O O O O O Si Si O O O O O Si Si O O O O Si O Si O Si Hf O O Hf O O Hf Hf Hf O O Hf O O Hf O O O O O O Hf Hf O O Hf O O O O O O O O Hf O O Hf O O Hf Hf O O Hf O O O O O O Hf O Hf O O O Hf O O O Hf Hf Hf Hf O O O O O Hf Hf Cs Cs Cs O O Hg O Hg Hg O Hg Cs O O", "tags": "11101010101011101001100101010110001111101001011000011100110100110100000121111222111222112121221211121112111222122122121122212111121221212121222211111111111111", "positions_angstrom": [[6.776, 4.007, 13.23], [2.381, 10.222, 11.459], [1.151, 5.967, 13.793], [4.388, 4.452, 6.282], [2.34, 7.568, 11.954], [7.135, 4.186, 6.215], [2.036, 2.346, 12.005], [8.097, 5.47, 6.591], [6.654, 2.558, 12.483], [2.338, 1.19, 6.027], [6.343, 1.363, 10.059], [5.652, 2.505, 7.66], [5.702, 7.448, 9.8], [7.113, 6.655, 9.954], [9.038, 4.758, 11.652], [0.326, 8.301, 8.652], [8.103, 8.411, 11.95], [5.387, 7.601, 8.26], [7.51, 8.94, 7.194], [6.545, -0.056, 12.41], [3.729, 5.934, 13.16], [2.685, 3.723, 7.995], [7.8, 0.941, 7.784], [1.245, 3.52, 11.186], [9.202, 10.196, 5.638], [6.026, 1.318, 11.675], [0.176, 9.542, 5.97], [2.179, 6.072, 12.602], [9.549, 5.746, 5.89], [2.998, 1.204, 11.35], [9.566, 6.274, 11.421], [5.148, 8.707, 5.998], [6.307, 1.23, 8.432], [0.181, 9.492, 7.584], [1.636, 8.813, 11.239], [5.96, 5.088, 12.328], [9.488, 8.184, 9.577], [4.634, 6.639, 10.704], [7.368, 5.2, 9.304], [5.132, 10.328, 6.255], [8.309, 4.552, 13.074], [1.743, 5.409, 6.055], [5.978, 4.854, 8.496], [2.011, 4.937, 11.406], [0.517, 6.892, 7.862], [3.278, 1.638, 9.789], [5.004, 6.368, 12.276], [0.481, 6.482, 6.288], [0.49, 7.967, 5.502], [2.345, 2.781, 5.569], [3.814, 0.568, 5.709], [5.945, 8.9, 10.465], [1.584, 8.571, 9.626], [10.254, 3.72, 11.724], [2.765, 4.144, 6.424], [6.256, 7.944, 6.93], [8.004, 4.29, 10.469], [5.713, 7.775, 12.815], [8.501, 5.274, 8.166], [4.449, 1.319, 12.018], [6.557, 0.323, 5.592], [7.849, 10.387, 6.523], [6.576, 8.896, 11.962], [0.114, 8.752, 11.81], [1.267, 0.123, 5.397], [1.069, 2.92, 9.68], [5.297, 0.058, 7.88], [2.272, 2.344, 8.74], [1.971, 1.234, 7.61], [5.749, 4.013, 7.106], [7.004, 6.656, 6.311], [9.399, 7.876, 11.175], [10.253, 1.959, 23.55], [7.378, 9.038, 18.306], [7.39, 3.706, 20.349], [0.737, 5.462, 19.827], [7.414, 2.014, 18.326], [3.855, 3.708, 23.977], [2.412, 7.207, 22.455], [5.003, 5.456, 23.543], [3.455, 3.727, 18.776], [4.619, 8.858, 18.245], [4.885, 7.203, 20.176], [10.251, 5.459, 23.559], [6.253, 5.457, 21.958], [6.295, 0.206, 23.924], [0.799, 1.962, 19.841], [2.17, 3.715, 20.316], [9.103, 7.21, 23.986], [4.642, 2.058, 18.225], [9.106, 0.215, 23.985], [2.14, 8.874, 18.315], [9.104, 3.707, 23.98], [5.002, 8.954, 23.549], [0.746, 8.937, 19.799], [1.002, 8.952, 21.974], [7.402, 0.232, 20.266], [8.703, 3.71, 18.829], [7.34, 5.297, 18.316], [1.046, 3.71, 23.923], [7.406, 7.18, 20.194], [4.605, 5.482, 18.268], [10.145, 3.718, 20.234], [3.53, 8.955, 22.161], [10.14, 7.186, 20.019], [2.15, 5.462, 18.343], [3.444, 7.193, 18.812], [8.782, 1.96, 22.161], [1.046, 0.209, 23.924], [7.668, 7.209, 22.452], [8.973, 0.39, 16.452], [3.854, 7.207, 23.976], [10.253, 8.958, 23.561], [6.02, 5.463, 19.836], [8.781, 8.961, 22.174], [3.527, 5.457, 22.16], [8.724, 0.175, 18.526], [1.009, 1.958, 21.968], [4.889, 3.72, 20.149], [9.872, 8.894, 18.235], [1.001, 5.462, 21.972], [3.533, 1.956, 22.167], [6.296, 3.714, 23.924], [6.036, 1.943, 19.81], [3.855, 0.205, 23.98], [6.038, 8.981, 19.799], [2.165, 0.21, 20.232], [2.16, 2.042, 18.331], [2.463, 10.538, 14.28], [7.669, 0.21, 22.457], [2.145, 7.199, 20.332], [8.78, 5.46, 22.171], [6.294, 7.203, 23.92], [8.662, 7.206, 18.518], [7.666, 3.71, 22.452], [3.395, 0.216, 18.551], [5.001, 1.957, 23.556], [10.161, 0.211, 19.979], [6.255, 1.963, 21.973], [3.445, 0.284, 16.408], [1.045, 7.209, 23.933], [6.256, 8.953, 21.967], [2.417, 3.707, 22.451], [2.418, 0.206, 22.453], [3.715, 8.159, 15.398], [3.261, 2.772, 15.062], [10.463, 8.682, 15.349], [2.149, 0.223, 15.647], [8.38, 7.053, 16.433], [9.838, 2.153, 15.921], [6.361, 3.956, 14.772], [9.679, 0.96, 13.05], [0.14, 4.442, 14.997], [9.842, 5.366, 18.286], [7.325, 5.514, 15.815], [6.292, 0.768, 15.816], [9.917, 2.098, 18.32], [4.885, 0.215, 19.951]]}, "run_times": ["melt and quench of 2 cells with the learned potential PET-MAD, 64 runs (158 atoms): 2,548 to 8,130 s each on 4 vCPUs (AMD EPYC, Intel Xeon).", "r²SCAN relaxation, 119 runs (158 atoms): 164 to 1,508 s each on 16 vCPUs (AMD EPYC, Intel Xeon).", "HSE06 single point, 3 runs (158 atoms): 474 to 675 s each on 16 vCPUs (AMD EPYC)."]}